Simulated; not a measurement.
{"material": "perovskite CaZrO₃, as a (110) film at 0% biaxial strain", "wanted": "its permittivity, soft modes and gap, as a capacitor's dielectric", "series": ["perovskite CaMO₃, as a (110) film at 0% biaxial strain: M changes", "perovskite CaZrO₃, as a (hkl) film at 0% biaxial strain: the film's plane changes", "perovskite AZrO₃, as a (110) film at 0% biaxial strain: A changes", "perovskite CaZrO₃, as a (110) film under biaxial strain: the strain changes"], "method": "Plane-wave PAW DFT in VASP 6.6.1 (a patched build, r10), at 0 K and without spin, in a neutral periodic cell, Ca₄Zr₄O₁₂. It has a cutoff of 600 eV, mostly the GW potentials, a correction for Pulay stress, and 16 k-points, moved a quarter of a step off Γ. The learned potential PET-MAD searched for distortions from 34 shaken starts, in 2 orientations, and PBEsol relaxed its lowest 3 minima and went on from the lowest. Each functional relaxed the atoms and the lattice itself, and went on downhill wherever a vibration at Γ was unstable, alone or with a strain, whose stiffness was taken from the learned potential. So only distortions with this cell's period were tried. The film is a bulk cell with no surfaces, which can stretch and shear out of its plane. Its strain is counted from the stress-free cell's lattice in the same functional, made cubic at its own volume, and is positive in tension. Force constants are by central differences: along all 57 directions in PBEsol, and along the soft and polar ones (10 in r²SCAN+rVV10 and 12 in the LDA) in the others, with PBEsol's between the rest. Optical permittivities and Born charges are by perturbation theory, which VASP doesn't have for meta-GGAs. So each permittivity that is labelled r²SCAN+rVV10 has that functional's structure and forces, but PBEsol's optical part and Born charges on that structure. For fields of 1 MV/cm, the atoms are relaxed at fixed strain under the field's forces on their zero-field Born charges, with the symmetry that the field leaves. Gaps are on a finer mesh through Γ. A hybrid's is for the r²SCAN+rVV10 structure, as PBEsol's gap there plus the hybrid's change from it on a coarse mesh. The dielectric-dependent hybrid is PBE0 with its share of exact exchange set to 1 over PBEsol's mean optical permittivity there.", "definitions": "Permittivities are relative and at fixed strain, for one domain with classical ions at 0 K, and have no part from moving walls, hopping defects or carriers. a, b and c are the conventional axes of the ideal perovskite structure, as this cell deforms them. Where it shears them, values along a, b and c are along the three perpendicular directions that lie nearest to them. A mean is a third of the trace. A numerical range is for every force constant being 0.1 eV/Å² stiffer or softer, and a permittivity is given as over a value where a direction that carries a dipole is too flat to resolve. The permittivity between two fields is the change in electric displacement over the change in field, each applied to the relaxed cell. An axis's soft mode is the lowest transverse vibration that gives at least a tenth of the ions' permittivity along it, or else the one that gives most. Where several give about a tenth, a slight change in the forces can change which that is. Even with no strain, a film's plane can split equal vibrations, and so their share. Vibrations within 5 per cm of each other count as one. A negative frequency is an imaginary one. A polar distortion is one that allows a polarisation which the ions on their ideal sites wouldn't, and may be only a dopant's off-centring. Shifts are from the nearest ideal sites, less the anions' mean shift. Their polarisation has no part from the electrons, and includes that of the atoms that move around a dopant or vacancy, which isn't ferroelectricity. Space groups hold within 0.012 Å, and coordinations are Hoppe's effective ones. A cell's framework is the bonds of the cations on Zr's sites, up to 1.3 times each one's mean length. The cell counts as its phase while it keeps most of the ideal framework's bonds, gains few others, and keeps roughly its shape, so it may be tilted, distorted, or rebuilt around a dopant.", "known_errors": ["Against measurements, where the first method is judged by marks that were set beforehand. In these checks alone, a cell with any polar distortion counts as having a 1/ε of 0, since none of the measured crystals is ferroelectric.", "1/ε of zirconates, hafnates, scandates and like perovskites at room temperature, in r²SCAN+rVV10, PBEsol and the LDA: 22 values are off by a mean 10%, 13% and 11%, or with signs −2.5%, −8% and −2.3% (mark 20%). That passes.", "1/ε between undoped oxides or their axes, in r²SCAN+rVV10, PBEsol and the LDA: 20 changes are off by 23%, 24% and 26% of their mean size (mark 50%); the sign is right in 20, 20 and 20 of 20 (mark 80%). That passes. Scored again afterwards, with each polar cell's own permittivity: 20 changes are off by 24%, 26% and 26% of their mean size; the sign is right in 20, 19 and 20 of 20.", "Anatase's soft mode under strain, with no measurement on strained rutile, in r²SCAN+rVV10, PBEsol and the LDA: 3 changes are off by 113%, 121% and 62% of their mean size (mark 50%); the sign is right in 3, 3 and 3 of 3 (mark 100%). That misses.", "The permittivity in a field has no check against measurements for such oxides.", "Undoped oxides' soft modes at room temperature, in r²SCAN+rVV10, PBEsol and the LDA: 11 values are off by a mean 17%, 27% and 15%, or with signs −14%, −27% and −9% (mark 15%). That misses.", "Lattice constants from rutile to RuO₂, IrO₂ and SnO₂, in r²SCAN+rVV10, PBEsol and the LDA: 6 changes are off by 10%, 17% and 16% of their mean size (mark 20%); the sign is right in 6, 6 and 6 of 6 (mark 100%). That passes.", "Undoped oxides' lattice constants at room temperature, in r²SCAN+rVV10, PBEsol and the LDA: 12 values are off by a mean 0.2%, 0.3% and 1.2%, or with signs −0.2%, −0.3% and −1.2% (mark 0.5%). That passes.", "Undoped oxides' optical permittivity, which for the first method is PBEsol's on its structure, in r²SCAN+rVV10, PBEsol and the LDA: 7 values are off by a mean 15%, 16% and 15%, or with signs 15%, 16% and 15% (mark 10%). That misses.", "Undoped oxides' gaps, mostly optical ones, in HSE06, the dielectric-dependent hybrid, r²SCAN+rVV10, PBEsol and the LDA: 18 values are off by a mean 8%, 6%, 29%, 42% and 40%, or with signs −2.6%, 3.0%, −29%, −42% and −40% (mark 10%); 11 changes are off by 38%, 20%, 38%, 48% and 43% of their mean size (mark 50%); the sign is right in 10, 11, 10, 9 and 10 of 11 (mark 80%). That passes.", "A ferroelectric cell's permittivity is that of one frozen domain. So a dopant or strain that makes it more polar can lower it here, and yet raise it at room temperature, by bringing the Curie point nearer. No such permittivity has a check against measurements.", "A finer k-mesh moved a soft mode's force constant by up to 0.1 eV/Å² in rutile, anatase and SrTiO₃, which is about 3% of a permittivity of 100, and 30% of one of 1,000. Equivalent axes can differ by as much. Four cases were repeated whole on finer meshes, which moved their gaps by under 1%.", "In the first 63 repeats in Quantum ESPRESSO, with other potentials, PBEsol's 1/ε differed by a median 3%. Soft crystals differed more: KTaO₃'s permittivity was about 330 here and 2,500 there, and BaO's 109 and 75.", "The learned potential slightly favours polar forms. Of the first 135 cells that were searched again from another seed, two ended lower, by 1 and 4 meV per formula unit. "], "static_permittivity_normal_to_the_film": {"r²SCAN+rVV10": 44.1, "PBEsol": 51.8, "LDA": 47.6}, "static_permittivity_along_a_b_c": {"r²SCAN+rVV10": [29.8, 56.4, 29.3], "PBEsol": [32.2, 67.0, 31.7], "LDA": [28.6, 62.0, 28.7]}, "mean_static_permittivity": {"r²SCAN+rVV10": 38.5, "PBEsol": 43.6, "LDA": 39.8}, "principal_static_permittivities": {"r²SCAN+rVV10": [28.5, 30.5, 56.6], "PBEsol": [30.5, 33.1, 67.3], "LDA": [27.8, 29.1, 62.4]}, "optical_permittivity_along_a_b_c": {"PBEsol on the r²SCAN+rVV10 structure": [4.71, 4.63, 4.71], "PBEsol": [4.71, 4.63, 4.71], "LDA": [4.71, 4.63, 4.71]}, "normal to the film": {"static_permittivity's_numerical_range": {"r²SCAN+rVV10": [41.0, 48.4], "PBEsol": [47.0, 58.9], "LDA": [43.1, 54.3]}, "permittivity_between_fields_of_±1_MV_per_cm": {"r²SCAN+rVV10": 44.1, "PBEsol": 51.5, "LDA": 48.8}, "polarisation_gained_in_each_field_uC_per_cm2": {"r²SCAN+rVV10": [3.81, 3.81], "PBEsol": [4.47, 4.47], "LDA": [4.23, 4.23]}, "energy_stored_in_each_field_J_per_cm3": {"r²SCAN+rVV10": [1.9, 1.9], "PBEsol": [2.21, 2.21], "LDA": [2.08, 2.08]}}, "soft_mode_along_a_b_c_per_cm": {"r²SCAN+rVV10": [179, 86, 179], "PBEsol": [170, 77, 170], "LDA": [175, 76, 175]}, "its_share_of_the_ions'_permittivity": {"r²SCAN+rVV10": [0.14, 0.65, 0.14], "PBEsol": [0.15, 0.7, 0.15], "LDA": [0.13, 0.7, 0.11]}, "the_cell's_lowest_and_highest_optical_vibration_per_cm": {"PBEsol": [77, 762]}, "gap_eV": {"r²SCAN+rVV10": 4.53, "PBEsol": 3.96, "LDA": 3.99, "HSE06": 5.63, "dielectric-dependent hybrid": 6.04}, "dielectric-dependent_hybrid's_share_of_exact_exchange": 0.214, "space_group": {"r²SCAN+rVV10": "P-1", "PBEsol": "P-1", "LDA": "P-1"}, "a_b_c_A": {"r²SCAN+rVV10": [4.004, 3.995, 3.999], "PBEsol": [3.995, 3.986, 3.991], "LDA": [3.961, 3.948, 3.954]}, "angles_deg": {"r²SCAN+rVV10": [91.0, 91.0, 90.0], "PBEsol": [91.0, 91.0, 90.0], "LDA": [91.0, 91.0, 90.0]}, "volume_per_formula_unit_A3": {"r²SCAN+rVV10": 63.95, "PBEsol": 63.54, "LDA": 61.81}, "mean_polar_shift_of_Zr_along_a_b_c_A": {"r²SCAN+rVV10": [0.0, 0.0, 0.0], "PBEsol": [0.0, 0.0, 0.0], "LDA": [0.0, 0.0, 0.0]}, "mean_angle_at_the_anions_that_join_octahedra_deg": {"r²SCAN+rVV10": 145.0, "PBEsol": 144.9, "LDA": 144.1}, "as_a_film": {"normal_along_a_b_c": [0.71, 0.71, 0.01], "mean_stress_in_the_plane_GPa": {"r²SCAN+rVV10": -0.3, "PBEsol": -0.3, "LDA": -0.3}, "energy_over_the_stress-free_cell_meV_per_formula_unit": {"r²SCAN+rVV10": 10.6, "PBEsol": 10.0, "LDA": 11.6}}, "what_explains_them_in_r²SCAN+rVV10": {"by_element": {"Ca": {"mean_bond_A": 2.436, "shortest_bond_A": 2.324, "coordination": 6.2, "largest_shift_A": 0.29, "mean_PBEsol_born_charge_along_a_b_c_e": [2.45, 2.35, 2.45]}, "Zr": {"mean_bond_A": 2.097, "shortest_bond_A": 2.09, "coordination": 6.0, "largest_shift_A": 0.0, "mean_PBEsol_born_charge_along_a_b_c_e": [5.85, 5.74, 5.85]}, "O": {"largest_shift_A": 0.65, "mean_PBEsol_born_charge_along_a_b_c_e": [-2.77, -2.7, -2.77]}}, "framework's_bonds": {"ideal": 24, "lost": 0, "new": 0}, "valence_edge": {"over_the_mean_potential_at_the_oxygen_cores_eV": 121.43, "elements'_shares": {"O": 0.96}}, "conduction_edge": {"over_the_mean_potential_at_the_oxygen_cores_eV": 125.96, "elements'_shares": {"Zr": 0.86, "O": 0.08, "Ca": 0.07}}}, "changes": {"from": "perovskite CaZrO₃, stress-free", "1000 over the mean static permittivity": {"r²SCAN+rVV10": -1.9, "PBEsol": -2.1, "LDA": -2.9, "methods_agree_on_the_sign": "yes"}, "the gap, in eV": {"r²SCAN+rVV10": -0.05, "PBEsol": -0.05, "LDA": -0.05, "HSE06": -0.05, "dielectric-dependent hybrid": -0.04, "methods_agree_on_the_sign": "yes"}}, "r²SCAN+rVV10_structure": {"cell_A": [[4.004, -0.005, -4.066], [4.004, -0.005, 3.932], [-0.009, -7.988, 0.134]], "fractional_positions": {"Ca": "0.9506 0.9878 0.4983; 0.0494 0.0122 0.0017; 0.4506 0.5125 0.5007; 0.5494 0.4875 0.9993", "Zr": "0.0000 0.5000 0.7500; 0.0000 0.5000 0.2500; 0.5000 0.0000 0.7500; 0.5000 0.0000 0.2500", "O": "0.0419 0.3915 0.5007; 0.9581 0.6085 0.9993; 0.3018 0.3021 0.8071; 0.5415 0.1085 0.4996; 0.2999 0.3026 0.1918; 0.4585 0.8915 0.0004; 0.1993 0.8021 0.6918; 0.1991 0.8025 0.3066; 0.8007 0.1979 0.8082; 0.6982 0.6979 0.6929; 0.8009 0.1975 0.1934; 0.7001 0.6974 0.3082"}}, "run_times": ["a search with the learned potential PET-MAD, 2 runs (20 atoms): 64 to 124 s each on 16 vCPUs (AMD EPYC).", "PBEsol relaxation in VASP, 6 runs (20 atoms): 86 to 139 s each on 16 vCPUs (AMD EPYC, Intel Xeon).", "PBEsol forces on displaced atoms in VASP, 6 runs (20 atoms): 560 to 1,059 s each on 16 vCPUs (AMD EPYC).", "r²SCAN+rVV10 relaxation in VASP, 2 runs (20 atoms): 686 to 852 s each on 16 vCPUs (AMD EPYC).", "PBEsol permittivity and Born charges by perturbation theory in VASP, 3 runs (20 atoms): 764 to 813 s each on 16 vCPUs (AMD EPYC).", "r²SCAN+rVV10 forces on displaced atoms in VASP, 5 runs (20 atoms): 707 to 975 s each on 16 vCPUs (AMD EPYC, Intel Xeon).", "r²SCAN+rVV10 relaxation under constant forces in VASP (20 atoms): 1,107 s on 16 vCPUs (AMD EPYC).", "r²SCAN+rVV10 levels on a fine mesh in VASP (20 atoms): 366 s on 16 vCPUs (AMD EPYC).", "PBEsol relaxation under constant forces in VASP (20 atoms): 194 s on 16 vCPUs (AMD EPYC).", "PBEsol levels on a fine mesh in VASP, 3 runs (20 atoms): 126 to 181 s each on 16 vCPUs (AMD EPYC, Intel Xeon).", "LDA relaxation in VASP, 2 runs (20 atoms): 148 to 154 s each on 16 vCPUs (AMD EPYC, Intel Xeon).", "LDA forces on displaced atoms in VASP, 3 runs (20 atoms): 245 to 704 s each on 16 vCPUs (AMD EPYC).", "LDA permittivity and Born charges by perturbation theory in VASP (20 atoms): 701 s on 16 vCPUs (Intel Xeon).", "LDA relaxation under constant forces in VASP (20 atoms): 142 s on 16 vCPUs (Intel Xeon).", "LDA levels on a fine mesh in VASP (20 atoms): 170 s on 16 vCPUs (AMD EPYC).", "HSE06 single point in VASP, 2 runs (20 atoms): 378 to 498 s each on 32 vCPUs (AMD EPYC).", "dielectric-dependent hybrid single point in VASP (20 atoms): 278 s on 32 vCPUs (Intel Xeon)."]}